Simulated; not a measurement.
{"material": "Zn on diamond(111)", "family": "contacts to diamond", "design": {"semiconductor": "diamond", "face": "(111)", "contact": "Zn", "termination": null}, "name": "Zn on diamond(111)", "semiconductor": "diamond", "semiconductor_face": "(111)", "contact": "Zn", "contact_structure": "hcp", "contact_space_group": "P6_3/mmc", "spin": "none, so any magnetic order is left out", "terminating_element": null, "segregated_element": null, "method": "Periodic cells of alternating semiconductor and contact, each with two interfaces and its own orientation of the contact, which takes the strain. The learned potential PET-MAD chose each cell's endings and arrangement. Our DFT code then relaxed all but the semiconductor's middle in r²SCAN (PAW, 480 eV). A barrier joins r²SCAN's Fermi level to the bulk's HSE06 band edges through the electrostatic potential in that middle, with spin–orbit coupling in the valence edge. It and the interface energy are means of the cell's two interfaces. The interface energy is against the bulk semiconductor and the strained contact, whose strain energy is the learned potential's, at the chemical potentials given, which are in the middle of any range that is left free, and against the pure element for any added atoms. That with no reservoir has each cell at the potentials that favour it least, of those that the two crystals allow. A relaxation has settled once its forces are under 0.12 eV/Å and the next step promises under 0.03 eV, or once they are under 0.35 eV/Å and two steps have gained under 0.03 eV.", "check_against_measurements": {"summary": "This method failed its comparison with measurements on such contacts. Against published hole barriers of 38 contacts on bare or terminated diamond, it was 0.62 eV off (root mean square), and 0.31 eV too high on average. The difference between two contacts or terminations was 0.66 eV off, which ties with the 0.67 eV of predicting none. Compounds and interface energies are unchecked. That comparison came before terminated faces were made to keep their order, and a rerun of most of those cases was no better. The calculated gap is 5.30 eV, against a measured 5.47 (as quoted by Baumann and Nemanich, Journal of Applied Physics 83, 2072, 1998). So these values are this method's, and aren't known to be a real contact's.", "properties": {}}, "notes": ["every interface is clean and at 0 K; the search lets the outer 3 to 4 Å of each crystal mix, which for a reactive metal can take up most or all of the contact, as that may be only 11 Å thick", "the search is short and can miss the lowest arrangement, and the barriers have no image lowering or band bending", "the k-mesh is shifted to leave out the zone's centre, so states at a band's very edge aren't sampled; a negative barrier means that the Fermi level lies in the band, and its size is rough", "VASP supplied the band edges' small steps from the k-mesh to the true extrema, and the spin–orbit shift"], "caution": "Some of these results are doubtful; see the notes after them.", "electron_barrier_eV": 4.3, "hole_barrier_eV": 1.0, "hse06_band_gap_eV": 5.3, "interface_energy_J_per_m2": 3.48, "interface_energy_with_no_reservoir_J_per_m2": 3.48, "values_are": "means over the cells", "cells_without_a_result": 0, "barrier_standard_error_eV": 0.1, "barrier_standard_error_is": "from the 0.14 eV by which such a contact's cells usually scatter", "chemical_potentials_against_the_elements_eV": {"C": 0.0, "Zn": 0.0}, "cells": [{"contact_face": "(0001)", "contact_strains_percent": [-4.2, -4.2], "area_angstrom2": 22.0, "formula": "C72Zn28", "electron_barrier_eV": 4.39, "hole_barrier_eV": 0.91, "interface_energy_J_per_m2": 3.39, "k_mesh": [6, 6, 1], "largest_force_eV_per_angstrom": 0.281, "relaxation_settled": true, "thickest_mixed_layer_angstrom": 0.0, "contact_atoms": 28, "contact_atoms_over_3.6_angstrom_from_the_semiconductors": 20, "structure_from_the_learned_potential": {"lattice_angstrom": [[5.035, 0.0, 0.0], [-2.518, 4.361, 0.0], [0.006, 0.03, 37.048]], "species": ["Zn", "Zn", "Zn", "Zn", "Zn", "Zn", "Zn", "Zn", "C", "C", "C", "C", "C", "C", "C", "C", "C", "C", "C", "C", "C", "C", "C", "C", "C", "C", "C", "C", "C", "C", "C", "C", "C", "C", "C", "C", "C", "C", "C", "C", "C", "C", "C", "C", "C", "C", "C", "C", "C", "C", "C", "C", "C", "C", "C", "C", "C", "C", "C", "C", "C", "C", "C", "C", "C", "C", "C", "C", "C", "C", "C", "C", "C", "C", "C", "C", "C", "C", "C", "C", "Zn", "Zn", "Zn", "Zn", "Zn", "Zn", "Zn", "Zn", "Zn", "Zn", "Zn", "Zn", "Zn", "Zn", "Zn", "Zn", "Zn", "Zn", "Zn", "Zn"], "cartesian_positions_angstrom": [[1.258, 2.184, -13.316], [2.517, 0.002, -12.901], [-1.263, 2.177, -12.859], [-0.007, 0.001, -12.886], [3.774, 0.724, -10.547], [1.256, 0.73, -10.56], [0.003, 2.903, -10.56], [2.51, 2.903, -10.553], [3.794, 0.729, -8.458], [2.537, 2.91, -8.456], [1.272, 0.729, -8.46], [0.012, 2.909, -8.466], [-1.238, 3.639, -8.004], [0.02, 1.459, -8.005], [2.533, 1.454, -8.008], [1.274, 3.632, -8.008], [0.012, 1.457, -6.417], [-1.249, 3.64, -6.414], [2.531, 1.459, -6.419], [1.274, 3.64, -6.418], [1.271, 2.184, -5.914], [2.53, 0.003, -5.915], [5.048, 0.005, -5.908], [-1.246, 2.184, -5.914], [1.268, 2.181, -4.363], [0.005, 0.003, -4.361], [3.784, 2.179, -4.367], [2.526, 0.001, -4.367], [1.266, 0.726, -3.851], [0.005, 2.908, -3.854], [3.784, 0.73, -3.851], [2.53, 2.91, -3.854], [1.259, 0.727, -2.313], [0.0, 2.907, -2.313], [3.777, 0.727, -2.313], [2.518, 2.907, -2.313], [2.518, 1.454, -1.799], [1.259, 3.634, -1.799], [0.0, 1.454, -1.799], [-1.259, 3.634, -1.799], [2.518, 1.454, -0.257], [1.259, 3.634, -0.257], [0.0, 1.454, -0.257], [-1.259, 3.634, -0.257], [-1.259, 2.18, 0.257], [-2.518, 4.361, 0.257], [1.259, 2.18, 0.257], [0.0, 4.361, 0.257], [-1.259, 2.18, 1.799], [-2.518, 4.361, 1.799], [1.259, 2.18, 1.799], [0.0, 4.361, 1.799], [0.0, 2.907, 2.313], [1.259, 0.727, 2.313], [2.518, 2.907, 2.313], [3.777, 0.727, 2.313], [0.006, 2.906, 3.848], [1.26, 0.725, 3.852], [2.517, 2.907, 3.858], [3.78, 0.722, 3.852], [1.258, 3.633, 4.37], [2.522, 1.449, 4.37], [-1.251, 3.63, 4.365], [0.002, 1.454, 4.366], [-0.002, 1.448, 5.916], [1.258, 3.629, 5.914], [2.517, 1.45, 5.918], [-1.258, 3.634, 5.912], [0.0, -0.007, 6.417], [1.258, 2.177, 6.418], [2.519, -0.004, 6.419], [3.775, 2.181, 6.413], [3.774, 2.189, 8.004], [-0.001, -0.002, 8.004], [-0.002, 4.365, 8.009], [1.256, 2.18, 8.009], [0.0, 2.911, 8.468], [2.513, 2.907, 8.472], [3.779, 0.731, 8.459], [1.255, 0.725, 8.47], [-0.008, 2.904, 10.568], [2.506, 2.904, 10.569], [3.766, 0.724, 10.553], [1.249, 0.726, 10.569], [-0.005, 0.006, 12.95], [1.259, 2.184, 13.081], [2.521, 0.006, 12.971], [-1.26, 2.178, 12.949], [2.508, 2.924, 15.66], [3.767, 0.744, 16.09], [-0.01, 2.923, 15.623], [1.249, 0.742, 15.62], [1.234, 2.188, 18.97], [2.486, 0.005, 18.369], [-1.28, 2.203, 18.402], [-0.01, 0.004, 18.396], [2.516, 2.93, 21.332], [3.764, 0.744, 20.782], [-0.023, 2.93, 21.408], [1.247, 0.731, 21.44]]}, "structure_relaxed_in_r2scan": {"lattice_angstrom": [[5.035, 0.0, 0.0], [-2.518, 4.361, 0.0], [0.054, -0.035, 36.413]], "species": ["Zn", "Zn", "Zn", "Zn", "Zn", "Zn", "Zn", "Zn", "C", "C", "C", "C", "C", "C", "C", "C", "C", "C", "C", "C", "C", "C", "C", "C", "C", "C", "C", "C", "C", "C", "C", "C", "C", "C", "C", "C", "C", "C", "C", "C", "C", "C", "C", "C", "C", "C", "C", "C", "C", "C", "C", "C", "C", "C", "C", "C", "C", "C", "C", "C", "C", "C", "C", "C", "C", "C", "C", "C", "C", "C", "C", "C", "C", "C", "C", "C", "C", "C", "C", "C", "Zn", "Zn", "Zn", "Zn", "Zn", "Zn", "Zn", "Zn", "Zn", "Zn", "Zn", "Zn", "Zn", "Zn", "Zn", "Zn", "Zn", "Zn", "Zn", "Zn"], "cartesian_positions_angstrom": [[1.212, 2.218, -12.948], [2.473, 0.037, -12.876], [-1.307, 2.212, -12.903], [-0.052, 0.039, -12.875], [3.758, 0.751, -10.566], [1.24, 0.752, -10.559], [-0.016, 2.929, -10.553], [2.498, 2.93, -10.565], [3.776, 0.742, -8.447], [2.516, 2.923, -8.452], [1.257, 0.741, -8.452], [0.002, 2.92, -8.452], [-1.26, 3.646, -8.0], [-0.002, 1.466, -8.002], [2.518, 1.468, -8.007], [1.259, 3.65, -8.003], [-0.004, 1.449, -6.42], [-1.261, 3.63, -6.418], [2.518, 1.447, -6.419], [1.257, 3.629, -6.419], [1.257, 2.175, -5.918], [2.518, -0.005, -5.913], [5.031, -0.004, -5.915], [-1.261, 2.175, -5.913], [1.259, 2.172, -4.368], [-0.003, -0.007, -4.368], [3.775, 2.174, -4.367], [2.516, -0.008, -4.365], [1.256, 0.717, -3.854], [-0.001, 2.899, -3.856], [3.773, 0.721, -3.856], [2.517, 2.901, -3.853], [1.259, 0.727, -2.313], [0.0, 2.907, -2.313], [3.777, 0.727, -2.313], [2.518, 2.907, -2.313], [2.518, 1.454, -1.799], [1.259, 3.634, -1.799], [0.0, 1.454, -1.799], [-1.259, 3.634, -1.799], [2.518, 1.454, -0.257], [1.259, 3.634, -0.257], [0.0, 1.454, -0.257], [-1.259, 3.634, -0.257], [-1.259, 2.18, 0.257], [-2.518, 4.361, 0.257], [1.259, 2.18, 0.257], [0.0, 4.361, 0.257], [-1.259, 2.18, 1.799], [-2.518, 4.361, 1.799], [1.259, 2.18, 1.799], [0.0, 4.361, 1.799], [0.0, 2.907, 2.313], [1.259, 0.727, 2.313], [2.518, 2.907, 2.313], [3.777, 0.727, 2.313], [-0.003, 2.911, 3.853], [1.258, 0.728, 3.855], [2.516, 2.91, 3.858], [3.774, 0.728, 3.857], [1.256, 3.634, 4.372], [2.515, 1.456, 4.371], [-1.26, 3.636, 4.372], [-0.001, 1.458, 4.371], [-0.001, 1.457, 5.914], [1.257, 3.636, 5.915], [2.52, 1.454, 5.913], [-1.257, 3.634, 5.916], [0.0, 0.001, 6.415], [1.258, 2.182, 6.414], [2.517, -0.0, 6.422], [3.778, 2.182, 6.42], [3.781, 2.178, 8.014], [0.003, -0.003, 8.018], [0.004, 4.357, 8.015], [1.262, 2.178, 8.005], [0.004, 2.903, 8.465], [2.521, 2.902, 8.451], [3.779, 0.725, 8.45], [1.264, 0.725, 8.456], [-0.006, 2.904, 10.561], [2.512, 2.906, 10.57], [3.774, 0.722, 10.58], [1.253, 0.722, 10.567], [-0.065, 0.01, 13.147], [1.207, 2.188, 12.848], [2.46, 0.016, 12.929], [-1.316, 2.192, 12.9], [2.511, 2.91, 15.647], [3.771, 0.741, 15.734], [0.005, 2.91, 15.221], [1.266, 0.745, 15.44], [1.196, 2.203, 18.81], [2.458, 0.02, 18.103], [-1.313, 2.217, 18.176], [-0.037, 0.023, 18.018], [2.552, 2.907, 21.075], [3.805, 0.719, 20.545], [0.014, 2.914, 21.171], [1.284, 0.715, 21.145]]}}, {"contact_face": "(0001)", "contact_strains_percent": [-4.2, -4.2], "area_angstrom2": 38.4, "formula": "C154Zn38", "electron_barrier_eV": 4.21, "hole_barrier_eV": 1.09, "interface_energy_J_per_m2": 3.56, "k_mesh": [6, 6, 1], "largest_force_eV_per_angstrom": 0.238, "relaxation_settled": true, "thickest_mixed_layer_angstrom": 0.0, "contact_atoms": 38, "contact_atoms_over_3.6_angstrom_from_the_semiconductors": 28, "structure_from_the_learned_potential": {"lattice_angstrom": [[-1.259, 6.541, 0.0], [-5.035, -4.361, 0.0], [-0.426, -0.796, 37.693]], "species": ["Zn", "Zn", "Zn", "Zn", "Zn", "Zn", "Zn", "Zn", "Zn", "Zn", "Zn", "Zn", "C", "C", "C", "C", "C", "C", "C", "C", "C", "C", "C", "C", "C", "C", "C", "C", "C", "C", "C", "C", "C", "C", "C", "C", "C", "C", "C", "C", "C", "C", "C", "C", "C", "C", "C", "C", "C", "C", "C", "C", "C", "C", "C", "C", "C", "C", "C", "C", "C", "C", "C", "C", "C", "C", "C", "C", "C", "C", "C", "C", "C", "C", "C", "C", "C", "C", "C", "C", "C", "C", "C", "C", "C", "C", "C", "C", "C", "C", "C", "C", "C", "C", "C", "C", "C", "C", "C", "C", "C", "C", "C", "C", "C", "C", "C", "C", "C", "C", "C", "C", "C", "C", "C", "C", "C", "C", "C", "C", "C", "C", "C", "C", "C", "C", "C", "C", "C", "C", "C", "C", "C", "C", "C", "C", "C", "C", "C", "C", "C", "C", "C", "C", "C", "C", "C", "C", "C", "C", "C", "C", "C", "C", "C", "C", "C", "C", "C", "C", "C", "C", "C", "C", "C", "C", "Zn", "Zn", "Zn", "Zn", "Zn", "Zn", "Zn", "Zn", "Zn", "Zn", "Zn", "Zn", "Zn", "Zn", "Zn", "Zn", "Zn", "Zn", "Zn", "Zn", "Zn", "Zn", "Zn", "Zn", "Zn", "Zn"], "cartesian_positions_angstrom": [[-1.963, 3.018, -14.893], [-1.626, 5.545, -15.069], [-2.711, -1.965, -14.927], [-2.344, 0.506, -14.619], [-4.317, 2.082, -14.674], [-4.691, -0.385, -14.606], [-5.047, -2.907, -14.514], [-2.444, 4.38, -12.644], [-3.742, 0.749, -12.35], [-1.167, 0.51, -12.302], [-4.84, 3.099, -12.319], [-5.243, -1.395, -12.299], [-2.512, 4.358, -10.569], [-2.514, 0.022, -10.519], [-1.249, 2.185, -10.517], [-3.797, 2.175, -10.522], [-0.011, 0.009, -10.511], [-5.018, -0.011, -10.52], [-3.774, -2.192, -10.524], [-2.523, 2.905, -10.093], [-2.513, -1.448, -10.101], [-1.253, 5.084, -10.094], [-3.773, 0.727, -10.029], [-5.023, -1.459, -10.017], [-5.044, 2.904, -10.021], [-1.262, 0.738, -10.014], [-2.518, -1.452, -8.483], [-2.52, 2.908, -8.482], [-1.262, 5.085, -8.481], [-5.03, -1.455, -8.459], [-3.777, 0.726, -8.46], [-5.038, 2.903, -8.459], [-1.258, 0.732, -8.452], [-1.259, 3.631, -7.973], [-3.775, 3.633, -7.972], [-1.26, -0.728, -7.968], [-3.776, -0.729, -7.96], [-2.522, 1.458, -7.961], [-5.037, 1.45, -7.959], [-5.032, -2.904, -7.95], [-1.258, 3.63, -6.42], [-1.263, -0.727, -6.419], [-3.776, -0.726, -6.417], [-3.776, 3.632, -6.424], [-5.035, 1.452, -6.415], [-2.519, 1.456, -6.418], [-5.035, -2.908, -6.413], [-3.775, 2.181, -5.905], [-5.037, 0.002, -5.905], [-2.521, 0.001, -5.903], [-2.52, 4.359, -5.909], [-6.295, 2.178, -5.904], [-1.259, 2.175, -5.903], [-3.772, -2.181, -5.909], [-3.779, 2.179, -4.361], [-5.035, -0.0, -4.365], [-0.003, 0.003, -4.362], [-2.517, 4.357, -4.366], [-1.259, 2.181, -4.365], [-3.776, -2.182, -4.367], [-2.521, 0.003, -4.364], [-5.036, -1.454, -3.851], [-1.259, 5.087, -3.849], [-3.777, 0.725, -3.848], [-5.036, 2.908, -3.847], [-1.265, 0.728, -3.85], [-2.516, 2.904, -3.849], [-2.517, -1.451, -3.855], [-5.036, -1.454, -2.313], [-1.259, 5.088, -2.313], [-3.777, 0.727, -2.313], [-5.036, 2.907, -2.313], [-1.259, 0.727, -2.313], [-2.518, 2.907, -2.313], [-2.518, -1.454, -2.313], [-3.777, -0.727, -1.799], [-5.036, 1.454, -1.799], [-2.518, 1.454, -1.799], [-3.777, 3.634, -1.799], [-5.036, -2.907, -1.799], [-1.259, 3.634, -1.799], [-1.259, -0.727, -1.799], [-3.777, -0.727, -0.257], [-5.036, 1.454, -0.257], [-2.518, 1.454, -0.257], [-3.777, 3.634, -0.257], [-5.036, -2.907, -0.257], [-1.259, 3.634, -0.257], [-1.259, -0.727, -0.257], [-2.518, 0.0, 0.257], [-3.777, 2.18, 0.257], [-1.259, 2.18, 0.257], [-2.518, 4.361, 0.257], [-3.777, -2.18, 0.257], [-5.036, 0.0, 0.257], [-1.259, 6.541, 0.257], [-2.518, 0.0, 1.799], [-3.777, 2.18, 1.799], [-1.259, 2.18, 1.799], [-2.518, 4.361, 1.799], [-3.777, -2.18, 1.799], [-5.036, 0.0, 1.799], [-1.259, 6.541, 1.799], [-1.259, 0.727, 2.313], [-2.518, 2.907, 2.313], [-5.036, -1.454, 2.313], [-1.259, 5.088, 2.313], [-2.518, -1.454, 2.313], [-3.777, 0.727, 2.313], [-5.036, 2.907, 2.313], [-1.25, 0.726, 3.852], [-2.51, 2.907, 3.849], [-5.026, -1.455, 3.851], [-1.254, 5.089, 3.85], [-2.51, -1.452, 3.851], [-3.77, 0.725, 3.849], [-5.029, 2.909, 3.849], [-1.251, 3.633, 4.364], [-2.512, 1.452, 4.364], [-5.028, -2.907, 4.366], [-3.768, 3.636, 4.363], [-1.253, -0.727, 4.364], [-5.029, 1.453, 4.362], [-3.77, -0.727, 4.363], [-3.768, 3.634, 5.903], [-3.77, -0.727, 5.906], [-5.03, 1.451, 5.902], [-5.028, -2.91, 5.905], [-1.252, -0.729, 5.906], [-1.251, 3.633, 5.906], [-2.51, 1.452, 5.904], [-3.771, 2.179, 6.411], [-5.033, -0.0, 6.415], [-2.508, 0.0, 6.419], [-2.51, 4.36, 6.419], [-3.768, -2.182, 6.417], [-1.251, 2.176, 6.414], [-6.288, 2.179, 6.418], [-3.765, 2.179, 7.948], [-5.029, -0.001, 7.957], [-3.763, -2.177, 7.96], [-1.25, 2.175, 7.959], [-2.506, -0.004, 7.968], [-2.508, 4.361, 7.969], [-6.286, 2.177, 7.966], [-5.022, 2.907, 8.447], [-3.771, 0.727, 8.456], [-5.027, -1.456, 8.453], [-2.507, 2.9, 8.452], [-1.251, 5.087, 8.48], [-1.248, 0.722, 8.48], [-2.508, -1.452, 8.48], [-5.018, 2.908, 10.006], [-2.51, 2.891, 10.01], [-3.771, 0.731, 10.016], [-5.024, -1.454, 10.024], [-1.252, 5.083, 10.09], [-2.511, -1.452, 10.091], [-1.245, 0.722, 10.094], [-3.76, 3.626, 10.506], [-5.007, -2.904, 10.506], [-5.024, 1.46, 10.503], [-1.255, 3.614, 10.508], [-2.516, 1.444, 10.515], [-3.779, -0.714, 10.518], [-1.25, -0.733, 10.571], [-2.571, 3.135, 12.282], [-5.188, 2.751, 12.287], [-3.488, 0.679, 12.314], [-5.006, -1.414, 12.342], [-1.206, -0.76, 12.659], [-3.813, 2.261, 14.473], [-1.472, 3.212, 14.643], [-4.546, -2.744, 14.624], [-4.153, -0.264, 14.669], [-1.854, 0.701, 14.891], [-6.122, 1.316, 14.995], [-2.218, -1.859, 15.139], [-1.996, 4.583, 17.37], [-4.728, 1.206, 17.506], [-0.362, 0.644, 17.209], [-2.367, 2.085, 17.765], [-4.334, 3.701, 17.866], [-5.071, -1.288, 17.965], [-2.783, -0.37, 17.266], [-1.28, -0.476, 19.663], [-5.264, 2.576, 20.407], [-0.917, 1.955, 20.422], [-2.893, 3.538, 20.223], [-3.591, -1.442, 20.326], [-5.595, 0.125, 20.31], [-3.238, 1.013, 20.525]]}, "structure_relaxed_in_r2scan": {"lattice_angstrom": [[-1.259, 6.541, 0.0], [-5.035, -4.361, 0.0], [-0.465, -0.576, 37.705]], "species": ["Zn", "Zn", "Zn", "Zn", "Zn", "Zn", "Zn", "Zn", "Zn", "Zn", "Zn", "Zn", "C", "C", "C", "C", "C", "C", "C", "C", "C", "C", "C", "C", "C", "C", "C", "C", "C", "C", "C", "C", "C", "C", "C", "C", "C", "C", "C", "C", "C", "C", "C", "C", "C", "C", "C", "C", "C", "C", "C", "C", "C", "C", "C", "C", "C", "C", "C", "C", "C", "C", "C", "C", "C", "C", "C", "C", "C", "C", "C", "C", "C", "C", "C", "C", "C", "C", "C", "C", "C", "C", "C", "C", "C", "C", "C", "C", "C", "C", "C", "C", "C", "C", "C", "C", "C", "C", "C", "C", "C", "C", "C", "C", "C", "C", "C", "C", "C", "C", "C", "C", "C", "C", "C", "C", "C", "C", "C", "C", "C", "C", "C", "C", "C", "C", "C", "C", "C", "C", "C", "C", "C", "C", "C", "C", "C", "C", "C", "C", "C", "C", "C", "C", "C", "C", "C", "C", "C", "C", "C", "C", "C", "C", "C", "C", "C", "C", "C", "C", "C", "C", "C", "C", "C", "C", "Zn", "Zn", "Zn", "Zn", "Zn", "Zn", "Zn", "Zn", "Zn", "Zn", "Zn", "Zn", "Zn", "Zn", "Zn", "Zn", "Zn", "Zn", "Zn", "Zn", "Zn", "Zn", "Zn", "Zn", "Zn", "Zn"], "cartesian_positions_angstrom": [[-1.849, 2.996, -14.811], [-1.437, 5.526, -15.57], [-2.572, -2.019, -14.973], [-2.217, 0.435, -14.707], [-4.205, 2.025, -14.607], [-4.574, -0.448, -14.702], [-4.948, -2.981, -14.556], [-2.525, 4.341, -12.652], [-3.786, 0.722, -12.355], [-1.166, 0.472, -12.313], [-4.863, 3.09, -12.306], [-5.312, -1.416, -12.332], [-2.517, 4.365, -10.561], [-2.513, 0.018, -10.516], [-1.247, 2.188, -10.522], [-3.791, 2.179, -10.524], [-0.01, 0.005, -10.509], [-5.023, -0.013, -10.519], [-3.778, -2.193, -10.516], [-2.519, 2.91, -10.092], [-2.518, -1.45, -10.104], [-1.256, 5.084, -10.098], [-3.779, 0.729, -10.027], [-5.025, -1.458, -10.018], [-5.045, 2.9, -10.013], [-1.259, 0.741, -10.017], [-2.516, -1.452, -8.49], [-2.519, 2.91, -8.493], [-1.26, 5.086, -8.489], [-5.032, -1.454, -8.465], [-3.777, 0.729, -8.467], [-5.043, 2.904, -8.463], [-1.26, 0.732, -8.464], [-1.259, 3.635, -7.978], [-3.778, 3.634, -7.979], [-1.259, -0.726, -7.977], [-3.774, -0.725, -7.969], [-2.518, 1.458, -7.968], [-5.038, 1.451, -7.968], [-5.037, -2.905, -7.953], [-1.265, 3.637, -6.428], [-1.256, -0.731, -6.424], [-3.774, -0.727, -6.422], [-3.774, 3.637, -6.426], [-5.042, 1.451, -6.424], [-2.522, 1.461, -6.423], [-5.038, -2.906, -6.415], [-3.782, 2.182, -5.912], [-5.039, -0.001, -5.915], [-2.515, 0.002, -5.914], [-2.518, 4.36, -5.905], [-6.294, 2.18, -5.907], [-1.262, 2.184, -5.91], [-3.775, -2.18, -5.909], [-3.779, 2.18, -4.37], [-5.033, -0.002, -4.372], [0.001, 0.001, -4.366], [-2.516, 4.363, -4.361], [-1.262, 2.179, -4.369], [-3.779, -2.177, -4.367], [-2.518, 0.001, -4.37], [-5.04, -1.454, -3.854], [-1.253, 5.088, -3.855], [-3.777, 0.727, -3.856], [-5.034, 2.91, -3.855], [-1.258, 0.725, -3.854], [-2.52, 2.906, -3.856], [-2.519, -1.452, -3.854], [-5.036, -1.454, -2.313], [-1.259, 5.088, -2.313], [-3.777, 0.727, -2.313], [-5.036, 2.907, -2.313], [-1.259, 0.727, -2.313], [-2.518, 2.907, -2.313], [-2.518, -1.454, -2.313], [-3.777, -0.727, -1.799], [-5.036, 1.454, -1.799], [-2.518, 1.454, -1.799], [-3.777, 3.634, -1.799], [-5.036, -2.907, -1.799], [-1.259, 3.634, -1.799], [-1.259, -0.727, -1.799], [-3.777, -0.727, -0.257], [-5.036, 1.454, -0.257], [-2.518, 1.454, -0.257], [-3.777, 3.634, -0.257], [-5.036, -2.907, -0.257], [-1.259, 3.634, -0.257], [-1.259, -0.727, -0.257], [-2.518, 0.0, 0.257], [-3.777, 2.18, 0.257], [-1.259, 2.18, 0.257], [-2.518, 4.361, 0.257], [-3.777, -2.18, 0.257], [-5.036, 0.0, 0.257], [-1.259, 6.541, 0.257], [-2.518, 0.0, 1.799], [-3.777, 2.18, 1.799], [-1.259, 2.18, 1.799], [-2.518, 4.361, 1.799], [-3.777, -2.18, 1.799], [-5.036, 0.0, 1.799], [-1.259, 6.541, 1.799], [-1.259, 0.727, 2.313], [-2.518, 2.907, 2.313], [-5.036, -1.454, 2.313], [-1.259, 5.088, 2.313], [-2.518, -1.454, 2.313], [-3.777, 0.727, 2.313], [-5.036, 2.907, 2.313], [-1.259, 0.725, 3.854], [-2.519, 2.907, 3.855], [-5.038, -1.455, 3.855], [-1.262, 5.087, 3.855], [-2.521, -1.453, 3.855], [-3.777, 0.727, 3.854], [-5.039, 2.906, 3.855], [-1.26, 3.632, 4.369], [-2.516, 1.452, 4.366], [-5.037, -2.909, 4.369], [-3.779, 3.634, 4.366], [-1.261, -0.728, 4.371], [-5.037, 1.452, 4.366], [-3.78, -0.726, 4.368], [-3.778, 3.635, 5.908], [-3.776, -0.726, 5.909], [-5.036, 1.454, 5.908], [-5.035, -2.91, 5.911], [-1.259, -0.728, 5.914], [-1.26, 3.634, 5.912], [-2.517, 1.452, 5.908], [-3.776, 2.181, 6.418], [-5.037, 0.0, 6.422], [-2.517, -0.002, 6.426], [-2.52, 4.361, 6.427], [-3.775, -2.178, 6.421], [-1.257, 2.177, 6.421], [-6.295, 2.177, 6.428], [-3.778, 2.177, 7.956], [-5.041, 0.0, 7.967], [-3.777, -2.18, 7.966], [-1.257, 2.176, 7.967], [-2.517, -0.003, 7.977], [-2.519, 4.36, 7.98], [-6.299, 2.18, 7.979], [-5.034, 2.909, 8.459], [-3.781, 0.725, 8.463], [-5.035, -1.454, 8.466], [-2.518, 2.9, 8.461], [-1.261, 5.086, 8.492], [-1.261, 0.726, 8.492], [-2.522, -1.455, 8.491], [-5.027, 2.911, 10.011], [-2.52, 2.896, 10.019], [-3.784, 0.732, 10.016], [-5.035, -1.456, 10.033], [-1.262, 5.086, 10.098], [-2.52, -1.452, 10.097], [-1.258, 0.726, 10.089], [-3.772, 3.628, 10.506], [-5.021, -2.906, 10.519], [-5.034, 1.462, 10.516], [-1.264, 3.618, 10.516], [-2.528, 1.448, 10.52], [-3.788, -0.713, 10.525], [-1.262, -0.729, 10.568], [-2.616, 3.143, 12.299], [-5.224, 2.661, 12.316], [-3.462, 0.659, 12.349], [-5.035, -1.436, 12.35], [-1.254, -0.76, 12.647], [-3.785, 2.213, 14.539], [-1.423, 3.147, 14.801], [-4.505, -2.752, 14.591], [-4.121, -0.278, 14.83], [-1.828, 0.657, 14.79], [-6.115, 1.302, 14.868], [-2.152, -1.892, 15.111], [-2.02, 4.573, 17.424], [-4.674, 1.204, 17.103], [-0.427, 0.622, 17.143], [-2.405, 2.022, 18.084], [-4.378, 3.631, 17.736], [-5.073, -1.313, 17.672], [-2.758, -0.399, 17.241], [-1.457, -0.345, 19.683], [-5.47, 2.595, 20.652], [-1.043, 2.091, 20.589], [-3.098, 3.586, 20.173], [-3.77, -1.377, 20.222], [-5.684, 0.22, 19.721], [-3.426, 1.081, 20.672]]}}], "notes_on_the_results": {"notes": ["the learned potential has this contact's own cell up to 12% from r²SCAN's, so its choice of cells, and the strain energy that the interface energy rests on, are less sure"]}, "run_times": ["structure search with the learned potential PET-MAD, 2 runs (100 to 192 atoms): 904 to 1,104 s each on 16 vCPUs (AMD EPYC).", "r²SCAN relaxation in our DFT code, 2 runs (100 to 192 atoms): 203 to 360 s each on 16 vCPUs (AMD EPYC, Intel Xeon).", "r²SCAN single point in our DFT code (100 atoms): 364 s on 16 vCPUs (Intel Xeon).", "r²SCAN single point in our DFT code (192 atoms): 184 s on 16 vCPUs (AMD EPYC)."]}